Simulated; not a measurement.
{"material": "amorphous C₅₅H₃₉Si₆ at 1.590 g/cm³", "family": "covalent amorphous films", "design": {"base": "C", "second": "H", "second_percent": 39, "third": "Si", "third_percent": 6, "fourth": null, "fourth_percent": 0, "packing": 65}, "nominal_atomic_percent": {"C": 55.0, "H": 39.0, "Si": 6.0}, "method": "One cell of this glass, which learned potentials quenched from the melt and DFT then relaxed. One cell's values scatter about the glass's. Springs hindered gas molecules from forming while it was hot, and where there is Si they also hinder any O from bonding to C or H. The density is an input. So fast a quench leaves far more dangling bonds than a real film has, and the composition may really crystallise or unmix. VASP then calculated the cells in r²SCAN+rVV10 at one k-point, without spin. A cell counts as relaxed if no force is over 0.15 eV/Å. A learned potential proposes how the ions follow a strain or a field, and directions in which it slides are pinned. That can leave one cell's modulus a fifth too high. The moduli are Voigt's averages, an upper bound. Neighbours are counted within 0.4 Å of the sum of their covalent radii but not across four-membered rings, and their means are over the atoms other than hydrogen. The mean bond length averages each kind of bond's median, and leaves out bonds to hydrogen. The formation energy is from the elements' crystals and molecules, whose runs had their own cutoff and k-meshes, with no correction. The electrons' responses are plain r²SCAN's. The spectrum is of independent electrons on a finer mesh, with the empty bands raised by HSE06's shift. The index is at 633 nm, from ε∞ in a finite field, with that spectrum's dispersion. A defect's absorption can pull a cell's index below √ε∞.", "check_against_measurements": {"summary": "Against measurements on deposited films, at their measured densities, this method's mean error, and its root-mean-square error in a change, were: Young's modulus 15% high and 31% (9 cases, and 4 with no value); index 31% high and 76% (10 cases, and 7 with no value); dielectric constant κ 4% low and 23% (13 cases, and 1 with no value). Over amorphous materials of all sorts, they were 1% high and 2% for 50 bond lengths, and 1% high and 13% for 53 coordination numbers. The index did no better than predicting no change. No formation energy or thermal conductivity was compared.", "properties": {"Young's modulus": {"bar": "missed, with an error in a change of 31%, against a bar of 22% and 143% for predicting no change", "least_change_taken_as_resolved": "37%"}, "dielectric constant κ": {"bar": "missed, with an error in a change of 23%, against a bar of 15% and 40% for predicting no change", "least_change_taken_as_resolved": "27%"}, "mean bond length": {"bar": "missed, with an error in a change of 2.7% among films, against a bar of 2% and 22% for predicting no change", "least_change_taken_as_resolved": "4%"}, "mean coordination number": {"bar": "missed, with an error in a change of 13% (15% among films), against a bar of 10% and 69% for predicting no change", "least_change_taken_as_resolved": "17%"}}, "failed": {"refractive index": "an error in a change of 76%, against a bar of 3.5% and 18% for predicting no change"}}, "atoms_in_the_cell": {"C": 76, "H": 54, "Si": 8}, "density_g_per_cm3": 1.59, "youngs_modulus_gpa": 49.13, "mean_coordination": 3.262, "mean_bond_length_angstrom": 1.545, "formation_energy_ev_per_atom": 0.149, "pressure_gpa": 1.348, "bulk_modulus_gpa": 38.943, "shear_modulus_gpa": 19.046, "hse06_gap_between_levels_at_gamma_ev": 0.23, "failures": ["It gave no response to a field. Its gap in r²SCAN is under 0.25 eV, which is too narrow for a finite field."], "structure_from_the_learned_potential": {"cubic_cell_side_angstrom": 10.757, "positions_angstrom": {"C": [[9.312, 1.992, 0.265], [10.474, 7.557, 0.946], [2.705, 1.531, 9.641], [10.608, 9.29, 8.793], [6.287, 3.449, 7.734], [4.364, 4.495, 0.618], [3.597, 6.363, 3.991], [6.016, 9.748, 5.027], [1.916, 5.695, 8.323], [7.39, 5.657, 1.279], [0.309, 0.71, 9.795], [8.984, 9.468, 5.126], [5.181, 2.196, 9.861], [9.977, 4.171, 1.084], [8.445, 4.903, 8.537], [0.963, 2.791, 0.091], [3.346, 3.795, 5.174], [8.14, 2.233, 1.072], [4.001, 6.145, 5.275], [6.639, 1.06, 2.764], [0.215, 6.776, 3.161], [1.225, 10.307, 2.827], [10.63, 6.5, 1.853], [2.924, 5.367, 3.238], [3.0, 9.671, 5.961], [4.689, 10.285, 0.71], [1.275, 7.416, 5.928], [6.791, 6.198, 3.626], [3.707, 2.394, 10.211], [0.154, 5.146, 1.345], [9.664, 0.837, 10.212], [6.477, 0.892, 6.836], [1.3, 8.254, 4.826], [9.288, 9.459, 9.091], [0.879, 5.446, 7.298], [7.669, 2.866, 7.641], [2.993, 0.824, 4.007], [8.27, 4.135, 3.642], [0.638, 8.038, 3.56], [3.323, 2.552, 5.851], [1.534, 4.862, 1.238], [3.43, 0.166, 6.312], [8.225, 10.478, 5.906], [3.217, 1.26, 5.42], [7.416, 5.185, 4.251], [2.745, 3.974, 3.807], [3.842, 4.879, 5.859], [7.689, 1.619, 7.085], [7.263, 10.481, 9.79], [8.759, 3.624, 8.049], [7.064, 1.381, 1.389], [0.03, 8.828, 1.334], [2.067, 10.239, 8.627], [8.727, 8.068, 5.679], [5.287, 2.451, 8.323], [5.328, 1.196, 7.541], [2.113, 9.442, 4.9], [1.272, 3.534, 3.959], [4.142, 0.283, 7.655], [0.597, 9.075, 2.591], [0.579, 6.221, 6.226], [6.796, 6.489, 2.205], [5.036, 8.821, 0.619], [3.004, 0.478, 8.711], [6.872, 10.528, 5.968], [0.75, 10.313, 9.108], [3.339, 3.479, 0.23], [2.032, 10.448, 3.919], [8.861, 0.875, 6.595], [2.393, 5.73, 2.036], [9.097, 5.734, 9.416], [8.629, 9.599, 3.629], [1.335, 1.661, 10.091], [8.773, 10.584, 9.757], [10.356, 2.973, 0.456], [1.956, 3.713, 0.539]], "H": [[0.743, 3.481, 3.016], [6.257, 6.894, 4.259], [3.334, 8.844, 6.571], [9.238, 7.928, 6.629], [7.671, 7.884, 5.861], [10.049, 9.681, 5.232], [9.078, 7.311, 4.982], [4.774, 4.355, 1.62], [9.463, 1.473, 5.894], [1.5, 6.186, 9.212], [0.194, 8.403, 8.273], [2.349, 4.759, 8.681], [5.582, 1.282, 2.938], [9.312, 4.303, 3.946], [6.948, 10.339, 8.754], [5.926, 8.689, 5.286], [0.368, 5.947, 3.826], [2.281, 9.359, 8.047], [1.185, 0.319, 2.062], [8.939, 8.699, 3.1], [5.742, 3.003, 10.326], [7.227, 1.57, 3.528], [0.764, 4.226, 4.626], [9.557, 0.586, 7.392], [2.49, 6.772, 1.747], [4.539, 10.029, 7.838], [1.216, 2.561, 4.441], [7.323, 5.144, 5.333], [10.514, 5.892, 5.61], [4.463, 6.935, 5.857], [10.213, 7.371, 10.674], [10.134, 5.597, 9.674], [3.722, 7.337, 3.531], [3.944, 5.5, 0.605], [5.198, 4.528, 10.687], [4.523, 10.611, 1.744], [7.079, 9.486, 10.218], [3.95, 0.439, 3.626], [5.935, 3.551, 6.695], [8.58, 8.703, 8.775], [0.279, 4.558, 7.431], [5.005, 10.125, 5.004], [1.925, 7.726, 6.731], [2.696, 1.609, 3.327], [8.03, 3.173, 4.101], [4.156, 4.749, 6.886], [9.741, 3.172, 8.132], [3.233, 3.305, 3.089], [10.703, 9.648, 0.641], [2.726, 6.337, 7.981], [3.755, 10.484, 0.184], [4.324, 2.925, 8.14], [9.192, 10.422, 3.18], [3.444, 2.649, 6.914]], "Si": [[6.831, 9.917, 3.321], [7.664, 6.36, 10.353], [6.025, 0.708, 10.743], [8.284, 4.063, 1.76], [4.134, 7.838, 10.124], [6.029, 7.216, 8.957], [6.136, 8.241, 1.856], [6.634, 5.195, 8.305]]}}, "structure_relaxed_by_dft": {"cubic_cell_side_angstrom": 10.757, "positions_angstrom": {"C": [[9.274, 2.04, 0.123], [10.704, 7.556, 0.789], [2.687, 1.48, 9.588], [10.531, 9.324, 8.619], [6.228, 3.374, 7.79], [4.455, 3.992, 1.133], [3.548, 6.252, 4.144], [6.162, 9.785, 4.829], [1.761, 5.937, 8.402], [7.374, 5.648, 1.329], [0.261, 0.722, 9.674], [9.148, 9.641, 4.962], [5.144, 2.119, 9.817], [10.0, 4.196, 0.993], [8.259, 4.876, 8.798], [0.967, 2.748, 0.061], [3.077, 3.735, 5.377], [8.14, 2.297, 1.011], [3.899, 6.026, 5.444], [6.648, 1.19, 2.718], [0.236, 6.808, 3.06], [1.444, 10.295, 2.716], [10.718, 6.52, 1.737], [2.829, 5.293, 3.378], [3.147, 9.563, 5.874], [4.679, 10.32, 0.829], [1.288, 7.426, 5.852], [6.647, 6.064, 3.677], [3.696, 2.294, 10.218], [0.216, 5.141, 1.273], [9.615, 0.865, 10.083], [6.518, 0.857, 6.76], [1.378, 8.247, 4.719], [9.217, 9.478, 8.949], [0.698, 5.661, 7.408], [7.636, 2.854, 7.698], [3.059, 0.851, 4.058], [8.379, 4.216, 3.66], [0.738, 8.053, 3.441], [3.042, 2.465, 6.026], [1.581, 4.782, 1.272], [3.473, 0.058, 6.316], [8.334, 10.565, 5.793], [3.142, 1.209, 5.51], [7.305, 5.056, 4.284], [2.545, 3.925, 3.98], [3.617, 4.785, 6.064], [7.707, 1.641, 7.064], [7.211, 10.471, 9.738], [8.669, 3.645, 8.216], [7.065, 1.462, 1.328], [0.325, 8.819, 1.159], [2.019, 10.219, 8.525], [8.843, 8.191, 5.347], [5.253, 2.326, 8.282], [5.366, 1.067, 7.505], [2.247, 9.376, 4.803], [1.063, 3.484, 4.037], [4.175, 0.159, 7.65], [0.814, 9.063, 2.445], [0.508, 6.316, 6.22], [6.823, 6.461, 2.291], [5.014, 8.855, 0.699], [2.996, 0.422, 8.662], [6.974, 10.557, 5.831], [0.689, 10.333, 8.962], [3.367, 3.25, 0.41], [2.189, 10.418, 3.847], [8.92, 0.961, 6.527], [2.442, 5.623, 2.113], [8.917, 5.845, 9.526], [8.853, 9.942, 3.475], [1.314, 1.634, 10.017], [8.712, 10.599, 9.648], [10.353, 2.985, 0.364], [1.981, 3.586, 0.619]], "H": [[0.574, 3.496, 3.067], [5.998, 6.673, 4.291], [3.507, 8.711, 6.441], [9.234, 7.971, 6.342], [7.776, 7.988, 5.373], [10.21, 9.837, 5.153], [9.282, 7.497, 4.632], [4.353, 3.939, 2.213], [9.485, 1.601, 5.825], [1.481, 6.721, 9.131], [0.111, 8.45, 8.069], [1.99, 5.05, 9.001], [5.578, 1.337, 2.901], [9.332, 4.733, 3.849], [6.825, 10.446, 8.708], [6.062, 8.718, 5.055], [0.295, 5.989, 3.758], [2.226, 9.337, 7.94], [1.424, 0.327, 1.966], [9.279, 9.161, 2.846], [5.701, 2.974, 10.207], [7.22, 1.731, 3.48], [0.514, 4.119, 4.734], [9.644, 0.678, 7.299], [2.639, 6.644, 1.782], [4.536, 9.9, 7.887], [1.006, 2.468, 4.434], [7.126, 4.901, 5.348], [10.445, 5.972, 5.601], [4.448, 6.774, 6.011], [10.503, 7.359, 10.506], [9.997, 5.837, 9.619], [3.795, 7.194, 3.658], [4.478, 5.053, 0.868], [5.444, 3.598, 0.923], [4.586, 10.666, 1.867], [7.021, 9.442, 10.08], [4.07, 0.593, 3.713], [5.899, 3.606, 6.76], [8.501, 8.725, 8.628], [0.006, 4.861, 7.638], [5.146, 10.164, 4.788], [1.941, 7.738, 6.657], [2.707, 1.642, 3.408], [8.484, 3.258, 4.177], [3.909, 4.643, 7.1], [9.697, 3.281, 8.209], [3.057, 3.224, 3.314], [0.352, 9.621, 0.437], [2.691, 6.291, 7.953], [3.717, 10.546, 0.353], [4.283, 2.753, 8.036], [9.343, 0.123, 3.176], [3.038, 2.529, 7.105]], "Si": [[7.026, 10.03, 3.127], [7.617, 6.73, 10.576], [6.013, 0.682, 10.753], [8.32, 4.073, 1.77], [3.931, 7.882, 10.378], [5.702, 6.971, 9.201], [6.564, 8.256, 1.523], [6.41, 4.999, 8.662]]}}, "run_times": ["melt and quenches on learned NEPs in LAMMPS, and an anneal on PET-MAD-S 1.6, 6 runs (138 to 140 atoms): 6,560 to 7,832 s each on 4 vCPUs (AMD EPYC).", "r²SCAN+rVV10 relaxation in VASP, 6 runs (138 to 140 atoms): 470 to 3,199 s each on 16 vCPUs (AMD EPYC, Intel Xeon).", "r²SCAN response to a field in VASP, with no result, 3 runs: 83 to 111 s each on 16 vCPUs (AMD EPYC).", "r²SCAN+rVV10 elastic constants in VASP, 5 runs (138 to 140 atoms): 638 to 1,659 s each on 16 vCPUs (AMD EPYC, Intel Xeon).", "HSE06 levels in VASP, 4 runs (138 to 139 atoms): 86 to 1,903 s each on 16 vCPUs (AMD EPYC, Intel Xeon).", "r²SCAN optical spectrum in VASP, 4 runs (138 to 139 atoms): 338 to 611 s each on 16 vCPUs (AMD EPYC, Intel Xeon).", "r²SCAN response to a field in VASP (138 atoms): 2,496 s on 16 vCPUs (AMD EPYC).", "a step, with no result: 9,269 s on 16 vCPUs (AMD EPYC).", "r²SCAN+rVV10 force constants in VASP (138 atoms): 681 s on 16 vCPUs (AMD EPYC).", "r²SCAN+rVV10 elastic constants in VASP, with no result: 698 s on 16 vCPUs (AMD EPYC)."]}